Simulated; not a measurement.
{"formula": "SrRhGa4", "space_group": "Cmcm", "property": "Bader charges", "method": {"name": "r²SCAN, with Bader's analysis of the density", "program": "our DFT code", "known_error": "In our tests on over 100 crystals, our DFT code's and VASP's mean charges of an element differed by 0.01 e in the median, and by about 0.3 e at most, in perchlorates, where our DFT code's match a calculation with all the electrons."}, "notes": ["Sites are numbered by element in the order of the structure's list, and are given only where an element's atoms differ by 0.05 e or more.", "A Bader charge is not an oxidation state: in a salt it's usually smaller, and in an alloy it also counts how the atoms share the space.", "Our own script averages the atoms' charges, and gives any maximum of the density on a bond between two like atoms of a non-metal or metalloid to those atoms.", "Electrons between the atoms, as in an electride, count as an atom's unless the density has a maximum there."], "values": {"mean_charges_e": {"Sr": 1.31, "Rh": -1.11, "Ga": -0.05}, "charges_of_unlike_sites_e": {"Ga1": -0.38, "Ga2": -0.06, "Ga3": 0.12}, "mean_basin_volumes_Å3": {"Sr": 17.8, "Rh": 20.8, "Ga": 19.4}}, "structure": {"cell": {"a": 4.265, "b": 16.224, "c": 6.709}, "sites": [["Sr", "4c", 0, 0.381, 0.25], ["Rh", "4c", 0, 0.7219, 0.25], ["Ga", "4a", 0, 0, 0], ["Ga", "4c", 0, 0.5714, 0.25], ["Ga", "8f", 0, 0.187, 0.0541]], "relaxed_in": "r²SCAN", "starting_structure": "a calculated one from the Alexandria database"}, "ground_state": {"method": "r²SCAN", "program": "our DFT code", "energy_above_hull_meV_per_atom": 90, "magnetic_order": "none"}, "notes_on_the_results": {"notes": ["The remaining notes are on the crystal's structure and ground state.", "Another structure of this formula, one from Alexandria in space group Pmma, lies 48 meV per atom below the crystal."]}, "run_times": {"this_property": ["Our DFT code, r²SCAN single point with Bader charges (12 atoms, 360 k-points): 29 s on 4 vCPUs (AMD EPYC)."]}}